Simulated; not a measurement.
{"subject": "Segregation of V to the coincidence interface of Cu(111) with Ti-terminated TiN(111)", "series": ["Guests at the coincidence interface of Cu(111) with Ti-terminated TiN(111), in which the guest changes", "V at the interfaces of Cu (fcc), in which the other material or the faces that meet changes"], "method": "Plane-wave PAW r²SCAN, at a cutoff of 510 eV, with no spin–orbit coupling, zero-point energy or entropy. The periodic cell has 147 sites and one guest for every 0.66 nm² of the interface, 8.8 Å from its images. Its size is fixed, and its second interface, whose atoms are held, is 14.7 Å away across the Cu. The learned potential PET-MAD proposed forms at the interface from 19 starts. r²SCAN relaxed 6 of those forms, mostly the likeliest to be lowest. The perfect crystal, in a cell of 108 sites, was searched likewise. The starts had the guest both on sites and in holes, and an atom that it replaces goes to the perfect crystal. A guest beside a vacancy wasn't tried, and a large one may lie lower there. Nor was it tried on the sites of the TiN or inside that, where it may lie lower. Relaxations ran to 0.015 eV/Å, looser than the program's default, on 6 k-points with a Gaussian smearing of 0.25 eV. Each energy is a single point on 35 k-points, at a smearing of 0.15 eV, with a search for lower electronic states, extrapolated to no smearing. In those the program solves a few k-points and interpolates to the rest, which isn't its default, and the search's trials take a coarser mesh. The other cells' meshes are about as dense. The other methods are such single points on r²SCAN's lowest structures, scaled to their own volume of Cu: PBEsol (480 eV, lengths × 0.9964) and RPBE (480 eV, lengths × 1.0269). Neighbours are an element's atoms up to 1.25 times as far as its nearest. A segregation energy is a form's energy less that of the guest's lowest form in the perfect crystal, so a negative one means that the interface binds it. Whether the guest would dissolve or precipitate isn't tested.", "known_errors": "In our tests on 6 cases at interfaces, twice the area moved the lowest segregation energy by 0.04 eV on average (8% of the mean size, and at most 0.11 eV), and the change in the work of separation by 0.07 eV on average (8% of the mean size, and at most 0.18 eV). Harder searches on other potentials found a form over 0.05 eV lower, in the bulk or at the interface, in none of 20 random cases, and on the faces in 4 of 20. None of those tests had a compound wire or SiO2. ", "lab_check": "Too few measurements could be compared to pass or fail our segregation energies at interfaces. Against the only one, a loosely measured enthalpy at Al's interface with Al₂O₃, r²SCAN bound the guest too weakly, by 57% of the measured size.", "clean_interface": {"method": "r²SCAN", "surface_cells_of_wire_and_partner": [4, 3], "angle_between_their_shortest_lattice_vectors_deg": 30.0, "wire_strain_percent": 0, "partner_principal_strains_percent": [-2.4, -2.4], "wire_thickness_A": 14.7, "partner_thickness_A": 9.6, "wire_atoms_in_a_full_layer": 12, "wire_atoms_added_at_the_interface": 0, "wires_outer_layers": [{"atoms": 12, "spacing_from_the_partners_first_layer_A": 2.27}], "pairs_across_the_interface": {"Cu-N": {"shortest_A": 3.52}, "Cu-Ti": {"shortest_A": 2.5, "within_3.5_A": {"pairs_per_nm2": 54.2, "mean_A": 2.87}}}, "work_of_separation_J_m2": 3.65, "work_of_parting_one_layer_within_the_wire_J_m2": 3.0, "found_by": "learned potentials' searches over translations and the number of the wire's atoms, with the lowest forms relaxed in r²SCAN. The orientation and termination were chosen, and the interface was kept sharp."}, "in_the_perfect_crystal": [{"form": "in place of Cu", "r²SCAN": {"site_without_the_guest": {"neighbours": "12 Cu at a mean 2.53 Å", "Voronoi_volume_A3": 11.4}, "guest_to_neighbours_A": {"Cu": [2.56, 2.56, 2.56, 2.56, 2.56, 2.56, 2.56, 2.56, 2.56, 2.56, 2.56, 2.56]}, "guest_Voronoi_volume_A3": 11.9, "largest_move_of_the_host_A": 0.03, "guest_Bader_charge_e": 1.01, "guest_Hirshfeld_moment_muB": 2.01}, "PBEsol": {"guest_Hirshfeld_moment_muB": 1.49}, "RPBE": {"guest_Hirshfeld_moment_muB": 1.96}}], "at_the_interface": [{"form": "in place of Cu, 1.2 Å from the plane (the roomiest site)", "such_places_per_nm2": 13.55, "r²SCAN": {"site_without_the_guest": {"neighbours": "9 Cu at a mean 2.54 Å and 2 Ti at a mean 2.81 Å", "Voronoi_volume_A3": 12.5}, "guest_to_neighbours_A": {"Ti": [2.45], "Cu": [2.48, 2.55, 2.57, 2.57, 2.58, 2.58, 2.58, 2.61, 2.61]}, "guest_Voronoi_volume_A3": 12.8, "largest_move_of_the_host_A": 0.16, "guest_Bader_charge_e": 0.66, "guest_Hirshfeld_moment_muB": 1.79, "segregation_energy_eV": -0.43}, "PBEsol": {"guest_Hirshfeld_moment_muB": 0.74}, "RPBE": {"guest_Hirshfeld_moment_muB": 1.54}}, {"form": "in place of Cu, 1.1 Å from the plane", "such_places_per_nm2": 4.52, "r²SCAN": {"site_without_the_guest": {"neighbours": "9 Cu at a mean 2.55 Å and 3 Ti at a mean 2.75 Å", "Voronoi_volume_A3": 12.3}, "guest_to_neighbours_A": {"Cu": [2.45, 2.45, 2.45, 2.63, 2.63, 2.63, 2.67, 2.67, 2.67], "Ti": [2.74, 2.75, 2.76]}, "guest_Voronoi_volume_A3": 12.6, "largest_move_of_the_host_A": 0.07, "guest_Bader_charge_e": 0.46, "guest_Hirshfeld_moment_muB": 1.73, "segregation_energy_eV": -0.25}}, {"form": "in place of Cu, 3.2 Å from the plane (the tightest site)", "such_places_per_nm2": 4.52, "r²SCAN": {"site_without_the_guest": {"neighbours": "12 Cu at a mean 2.53 Å", "Voronoi_volume_A3": 11.4}, "guest_to_neighbours_A": {"Cu": [2.53, 2.53, 2.53, 2.56, 2.56, 2.56, 2.57, 2.57, 2.57, 2.58, 2.58, 2.58]}, "guest_Voronoi_volume_A3": 11.9, "largest_move_of_the_host_A": 0.06, "guest_Bader_charge_e": 1.01, "guest_Hirshfeld_moment_muB": 1.95, "segregation_energy_eV": -0.07}}, {"form": "in place of Cu, 3.2 Å from the plane", "such_places_per_nm2": 13.55, "r²SCAN": {"site_without_the_guest": {"neighbours": "12 Cu at a mean 2.54 Å", "Voronoi_volume_A3": 11.5}, "guest_to_neighbours_A": {"Cu": [2.53, 2.54, 2.55, 2.55, 2.56, 2.56, 2.56, 2.57, 2.58, 2.58, 2.61, 2.62]}, "guest_Voronoi_volume_A3": 12.0, "largest_move_of_the_host_A": 0.09, "guest_Bader_charge_e": 1.01, "guest_Hirshfeld_moment_muB": 2.03, "segregation_energy_eV": 0.02}}, {"form": "near a site of Cu, whose atom it has pushed into a hole, 1.1 Å from the plane", "such_places_per_nm2": 13.55, "r²SCAN": {"site_without_the_guest": {"neighbours": "9 Cu at a mean 2.54 Å and 2 Ti at a mean 2.81 Å", "Voronoi_volume_A3": 12.5}, "guest_off_that_site_A": 0.92, "guest_to_neighbours_A": {"Cu": [2.36, 2.37, 2.4, 2.44, 2.47, 2.58, 2.7, 2.73], "Ti": [2.6, 2.75]}, "guest_Voronoi_volume_A3": 12.3, "largest_move_of_the_host_but_for_the_pushed_atom_A": 0.9, "guest_Bader_charge_e": 0.62, "guest_Hirshfeld_moment_muB": 1.44, "segregation_energy_eV": 0.93}}, {"form": "near a site of Cu, whose atom it has pushed into a hole, 1.1 Å from the plane", "such_places_per_nm2": 13.55, "r²SCAN": {"site_without_the_guest": {"neighbours": "9 Cu at a mean 2.54 Å and 2 Ti at a mean 2.81 Å", "Voronoi_volume_A3": 12.5}, "guest_off_that_site_A": 0.86, "guest_to_neighbours_A": {"Cu": [2.34, 2.41, 2.42, 2.44, 2.54, 2.55, 2.57, 2.69, 2.9], "Ti": [2.61, 2.89, 3.02]}, "guest_Voronoi_volume_A3": 12.2, "largest_move_of_the_host_but_for_the_pushed_atom_A": 0.95, "guest_Bader_charge_e": 0.64, "guest_Hirshfeld_moment_muB": 1.47, "segregation_energy_eV": 0.98}}], "lowest_form": {"segregation_energy_eV": {"r²SCAN": -0.43, "PBEsol": -0.42, "RPBE": -0.38}, "agreement": "The methods agree on the sign. In r²SCAN, PBEsol and RPBE the interface binds the guest. They span 0.05 eV, or 12% of the largest."}, "cohesion": {"method": "The cell is parted between its two materials by 13 Å of vacuum, with a dipole correction, and relaxed. The change in the work of separation is the guest's energy on the faces less that in its lowest form at the interface (Rice and Wang's measure), so a positive one strengthens it and a negative one embrittles it. This is ideal brittle parting, with no plasticity, and it matters only as far as the guest gathers there. r²SCAN relaxed 4 of the potential's forms on the faces. The two materials stay joined at the cell's second interface.", "lab_check": "This sort missed its lab check, of the sign of a guest's effect on adhesion. With the guest in the lowest form that counted on either face, r²SCAN (in some cases r²SCAN+rVV10) had the right sign in 12 of 13 cases where it lowers a measured adhesion, and in 6 of 11 where it raises one (3 of 11 before we found values on oxides' faces unsound, and stopped counting them). With the guest kept on the wire's face those were 9 of 13 and 9 of 11. Most of the measurements are loose, and a bare face can be far more reactive than a real one.", "doubts": ["Some of these results are doubtful; see the notes after them."], "with_the_guest_on_the_face_of_the_wire": {"form": "in place of Cu, 1.9 Å beneath the outermost plane of the face of Cu", "r²SCAN": {"site_without_the_guest": {"neighbours": "12 Cu at a mean 2.52 Å", "Voronoi_volume_A3": 11.3}, "guest_to_neighbours_A": {"Cu": [2.52, 2.52, 2.52, 2.56, 2.56, 2.56, 2.56, 2.56, 2.56, 2.61, 2.61, 2.61]}, "guest_Voronoi_volume_A3": 11.9, "largest_move_of_the_host_A": 0.11, "guest_Bader_charge_e": 1.03, "guest_Hirshfeld_moment_muB": 2.01, "change_in_work_function_eV": -0.02, "segregation_energy_eV": 0.0}, "PBEsol": {"guest_Hirshfeld_moment_muB": 1.51}, "RPBE": {"guest_Hirshfeld_moment_muB": 1.97}, "change_in_work_of_separation_eV_per_guest": {"r²SCAN": 0.43, "PBEsol": 0.43, "RPBE": 0.39}, "at_this_coverage": {"r²SCAN": {"J_m2": 0.1, "percent_of_the_clean_work": 2.8}}, "agreement": "The methods agree on the sign. In r²SCAN, PBEsol and RPBE it raises the work of this parting, which isn't the easiest. They span 0.04 eV, or 9% of the largest."}, "with_the_guest_on_the_face_of_the_other_material": {"form": "added, 2.0 Å beyond the outermost plane of the face of TiN", "r²SCAN": {"guest_to_neighbours_A": {"Ti": [2.62, 2.62, 2.62]}, "largest_move_of_the_host_A": 0.05, "guest_Bader_charge_e": -0.38, "guest_Hirshfeld_moment_muB": 3.13, "change_in_work_function_eV": -0.86, "segregation_energy_eV": -0.1}, "PBEsol": {"guest_Hirshfeld_moment_muB": 2.73}, "RPBE": {"guest_Hirshfeld_moment_muB": 2.96}, "change_in_work_of_separation_eV_per_guest": {"r²SCAN": 0.33, "PBEsol": 0.76, "RPBE": 0.48}, "at_this_coverage": {"r²SCAN": {"J_m2": 0.08, "percent_of_the_clean_work": 2.2}}, "agreement": "The methods agree on the sign. In r²SCAN, PBEsol and RPBE it raises the work of separation of the interface. They span 0.43 eV, or 57% of the largest."}, "notes_on_the_results": {"doubts": ["In r²SCAN, PBEsol and RPBE, on the faces, the cell without the guest is magnetic, and the guest can change its moments.", "The clean Cu parts more easily within itself, so this isn't where the joint would break, and its own atoms may also gain by staying on the other face."]}}, "structure": {"about": "The lowest form at the interface, relaxed in r²SCAN, in Å, from the guest outwards. The interface is normal to z.", "cell": [[7.585, 4.379, 0.0], [-7.585, 4.379, 0.0], [0.0, 0.0, 24.258]], "atoms": "V 0.00 0.00 0.00; Ti -0.83 0.01 2.30; Cu 2.48 0.02 0.05; Cu 1.22 0.77 -2.10; Cu 1.11 -2.31 -0.02; Cu -1.45 -2.13 -0.02; Cu -0.08 -1.47 -2.12; Cu -1.46 2.13 -0.01; Cu 1.14 2.32 -0.03; Cu -1.34 0.72 -2.11; Cu -2.61 0.01 0.08; Ti 1.72 -1.41 2.26; Ti 1.72 1.43 2.27; Cu 2.41 -1.44 -2.08; N 0.87 0.01 3.46; Cu -0.11 2.92 -2.08; Cu -2.62 -1.43 -2.09; Ti -0.78 -2.92 2.26; Ti -0.78 2.94 2.26; N -1.65 -1.46 3.44; N -1.65 1.49 3.44; Cu 3.62 -2.09 -0.01; Cu 3.63 2.11 -0.02; Ti -3.32 -1.43 2.27; Ti -3.31 1.45 2.27; Cu 3.73 0.72 -2.10; Cu 2.46 2.93 -2.11; Cu 1.21 -0.71 -4.16; Cu 1.20 -3.68 -2.10; Cu -0.05 1.47 -4.16; Cu -1.32 -0.72 -4.16; Cu -3.84 0.77 -2.10; N 0.88 -2.90 3.42; N 0.88 2.92 3.42; Ti 4.22 0.01 2.26; Ti 0.03 -1.45 4.65; Ti 0.03 1.48 4.65; Cu -5.01 0.00 -0.05; N 3.41 -1.45 3.42; N 3.41 1.48 3.42; Cu 2.49 1.47 -4.17; Cu 5.09 0.00 -0.06; Cu -0.05 -2.92 -4.18; Cu -2.59 1.47 -4.18; Ti -2.50 0.01 4.66; Ti 2.57 0.01 4.65; N -4.19 0.01 3.42; Cu 4.96 -1.45 -2.11; Cu 3.73 -0.72 -4.16; Cu 2.47 -2.91 -4.15; Cu 1.20 3.65 -4.16; Cu -3.85 -0.71 -4.16; N -0.81 0.01 5.92; Ti -2.50 -2.91 4.64; Ti -2.49 2.94 4.64; Cu -0.04 0.01 -6.23; Ti -5.89 0.01 2.26; N 1.72 -1.45 5.92; N 1.72 1.47 5.92; N -0.81 -2.91 5.92; N -0.81 2.93 5.92; Cu 6.27 0.75 -2.10; Cu 5.01 1.47 -4.15; Cu 2.49 0.01 -6.22; Cu 1.23 -2.18 -6.22; Cu 1.23 2.20 -6.22; Cu -1.30 -2.18 -6.22; Cu -1.30 2.20 -6.22; Cu -2.56 0.01 -6.22; N 5.93 0.01 3.41; N -3.34 -1.45 5.92; N -3.34 1.47 5.92; Ti -5.02 -1.45 4.64; Ti -5.02 1.47 4.64; Ti 0.86 0.01 7.19; N 4.24 0.01 5.92; Cu 7.50 0.00 0.07; Ti -1.66 -1.45 7.19; Ti -1.66 1.48 7.19; Cu 6.26 -0.72 -4.16; Cu 3.75 -2.18 -6.23; Cu 3.76 2.20 -6.23; Ti 0.87 -2.90 7.19; Ti 0.87 2.93 7.19; Cu 5.02 0.01 -6.22; Cu -5.10 0.01 -6.22; Ti 3.40 -1.45 7.19; Ti 3.40 1.48 7.19; Ti -4.19 0.01 7.19; N -5.87 0.01 5.91; Cu 1.24 0.74 -8.28; Cu -0.02 -1.45 -8.29; Cu -1.28 0.75 -8.28; N 0.02 -1.45 8.42; N 0.02 1.47 8.43; N -2.50 0.01 8.38; N 2.55 0.01 8.38; Cu 2.51 -1.45 -8.28; Cu -2.54 -1.45 -8.28; Cu -0.01 2.93 -8.28; Ti -7.55 0.01 4.65; Cu 1.24 -3.63 -8.28; Cu 3.77 0.75 -8.28; Cu 2.51 2.93 -8.29; Cu -3.81 0.74 -8.28; N -2.50 -2.91 8.43; N 2.55 -2.91 8.43; Ti 5.92 0.01 7.19; N 0.02 -4.36 8.38; Ti -0.85 0.01 9.57; Cu 7.55 0.01 -6.23; Cu 5.04 -1.45 -8.29; Ti 1.73 -1.42 9.57; Ti 1.73 1.45 9.57; N -5.03 -1.45 8.42; N 5.08 -1.45 8.42; Ti -0.80 -2.93 9.57; Ti -0.80 2.96 9.57; Ti -3.33 -1.42 9.57; Ti -3.33 1.45 9.57; Cu 6.30 0.74 -8.28; Cu -1.25 -0.69 -10.34; Cu 0.00 1.47 -10.34; Cu 1.29 -0.74 -10.34; Ti 4.21 0.01 9.57; Cu 2.50 1.46 -10.35; Cu -0.03 -2.91 -10.35; Cu -2.56 1.46 -10.35; Cu 2.53 -2.91 -10.34; Cu -1.24 3.64 -10.34; Cu -3.77 -0.74 -10.34; Cu -2.53 -2.91 -10.34; Cu 3.80 -0.69 -10.34; Ti -5.91 0.01 9.57; Cu 0.16 0.02 11.85; Cu -2.50 0.01 11.77; Cu 2.55 0.01 11.77; Cu -1.31 -2.06 11.85; Cu -1.30 2.08 11.85; Cu 1.22 -2.29 11.85; Cu 1.22 2.32 11.85; Cu -6.31 -0.69 -10.34; Cu 0.02 -4.36 11.77; Cu 3.75 -2.06 11.85; Cu 3.75 2.08 11.85; Cu -4.90 0.02 11.85; Cu 5.22 0.02 11.85"}, "run_times": ["relaxations with the learned potential PET-MAD, which propose the guest's sites, 3 runs (108 to 147 atoms): 97 to 244 s each on 16 vCPUs (AMD EPYC).", "r²SCAN relaxation, 8 runs (108 to 147 atoms): 95 to 2,077 s each on 8 vCPUs (AMD EPYC, Intel Xeon).", "r²SCAN single point, with a search for lower electronic states, in the DFT code, 3 runs (108 to 147 atoms): 36 to 212 s each on one H200.", "r²SCAN single point, with a search for lower electronic states, in the DFT code (108 atoms): 606 s on 16 vCPUs (AMD EPYC).", "PBEsol stresses of the perfect crystal, for its lattice, in the DFT code (1 atoms): 4 s on 16 vCPUs (AMD EPYC).", "PBEsol single point, with a search for lower electronic states, in the DFT code, 5 runs (108 to 148 atoms): 29 to 103 s each on one H100.", "PBEsol single point, with a search for lower electronic states, in the DFT code, 3 runs (108 to 147 atoms): 22 to 71 s each on one H200.", "RPBE stresses of the perfect crystal, for its lattice, in the DFT code (1 atoms): 5 s on 16 vCPUs (AMD EPYC).", "RPBE single point, with a search for lower electronic states, in the DFT code, 6 runs (108 to 148 atoms): 27 to 104 s each on one H100.", "r²SCAN relaxation, 6 runs (147 to 148 atoms): 778 to 1,969 s each on 16 vCPUs (AMD EPYC, Intel Xeon, Intel Xeon 6975P-C).", "r²SCAN single point, with a search for lower electronic states, in the DFT code, 10 runs (147 to 148 atoms): 39 to 290 s each on one H100.", "RPBE single point, with a search for lower electronic states, in the DFT code, 2 runs (147 atoms): 28 to 65 s each on one H200.", "r²SCAN relaxation, 7 runs (147 to 148 atoms): 28 to 54 s each on one H100."]}